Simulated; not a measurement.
{"material": "KTaO₃/YSc₀.₅Lu₀.₅O₃ on KTaO₃(001)", "family": "junctions of perovskite oxides", "design": {"substrate": "KTaO3", "face": "001", "first": "KTaO3", "second": "YSc0.5Lu0.5O3"}, "junction": "KTaO₃/YSc₀.₅Lu₀.₅O₃ on KTaO₃(001)", "structure": "perovskite", "substrate": "KTaO₃", "face": "(001)", "method": {"program": "dft", "version": "0.2.0 for most permittivities and relaxations of superlattices", "settings": "PAW at 520 eV. Each layer is relaxed in r²SCAN as a strained bulk crystal. Its band edges are those of a dielectric-dependent hybrid, which is PBE0 with its share of exact exchange set once to the inverse of the layer's electronic permittivity in r²SCAN. r²SCAN adds the shifts from a finer k-mesh and from spin–orbit coupling. The potentials at the atoms of an r²SCAN superlattice line up the two layers, whose middles are held while the interfaces relax, and the barriers are the mean of its two interfaces'."}, "check_against_measurements": {"summary": "The barrier for holes was compared with five measured junctions (Schafranek et al., 2011; Treske et al., 2015; Baniecki et al., 2017; Kim et al., 2019; Hoffmann et al., 2026), which are too few for a verdict. Two of the five are photoemission values that their authors think 0.3 and 0.4 eV too small, and two more junctions were left out since laboratories disagree. Its mean error was 0.58 eV in a value, more than the measured values' mean size of 0.34 eV, and 0.43 eV in a change between two junctions, which beats predicting no change (0.73 eV) only through one of the five. Two barriers calculated as 1.1 eV were measured as 0.16 and 0.30 eV, and one calculated as −0.54 eV as 0.15 eV. HSE06, which hadn't been chosen beforehand, did better on the same five, with 0.37 eV in a value and 0.16 eV in a change. The barrier for electrons did worse than predicting no change, with a mean error of 1.2 eV on six junctions, whose values were derived from valence offsets and gaps, or from tunnelling fits that their authors call underestimates (Kim et al., 2017 and 2019; Cho et al., 2021). Alloys and the gaps are unchecked.", "properties": {"barrier for holes": {"bar": "missed, with too few cases, an error in a change of 0.43 eV, against a bar of 0.35 and 0.73 for predicting no change, and an error in a value of 0.58 eV, against a bar of 0.17", "least_change_taken_as_resolved": "0.75 eV"}}, "failed": {"barrier for electrons": "an error in a change of 0.83 eV, against a bar of 0.13 and 0.27 for predicting no change"}}, "warnings": "An alloy is one small ordered cell, the interfaces are undoped, and the atoms don't vibrate. Whether a layer could be grown, or would relax its strain, separate or take another structure, is untested. Each bulk layer keeps a centre of inversion, so a ferroelectric is calculated unpolarised. The superlattice's free planes can polarise. In five junctions with a titanate, barring their moves in the plane changed the r²SCAN line-up by up to 0.05 eV. Relaxed in the DFT code's r²SCAN, eleven alloys' lattice constants lay from 0.1% below to 0.8% above the interpolated ones, so an alloy's strains can be out by that much. Two B cations in equal amounts are in rock-salt order, whose gap may be far from a random alloy's. The layers share an AO plane at one interface and a BO₂ plane at the other, and the barriers are the mean of the two. Those planes leave no charge even where the cations' valences differ, so any electron gas is left out.", "definitions": "The barrier for electrons is the second layer's conduction edge less the first's, and that for holes is the first's valence edge less the second's. Of the four methods, the last is the result, and the only one that the check against measurements speaks of. The substrate only sets the lattice in the plane. Strain is positive under tension, against a lattice that in an alloy is interpolated linearly between calculated ones.", "barriers_from_the_first_layer_into_the_second_eV": {"r²SCAN": {"electrons": 2.903, "holes": -0.487}, "HSE06": {"electrons": 3.019, "holes": -0.31}, "dielectric-dependent hybrid": {"electrons": 3.09, "holes": -0.125}, "that hybrid with spin–orbit coupling": {"electrons": 3.234, "holes": -0.28}}, "calculated_alignment": "staggered (type II)", "layers": [{"material": "KTaO₃", "is_an_ordered_model_of_an_alloy": false, "strains_along_the_cell_vectors_in_the_plane_percent": [0.0, 0.0], "principal_strains_in_the_plane_percent": [0.0, 0.0], "strain_along_the_growth_percent": -0.0, "mean_bonds_A": {"Ta–O": 1.995}, "mean_B_O_B_angles_degrees": {"in the plane": 180.0, "across the plane": 180.0}, "electronic_permittivity_r2scan": 4.91, "share_of_exact_exchange": 0.204, "orbitals_of_the_edges_r2scan": {"valence": {"O 2p": 1.0}, "conduction": {"Ta 5d": 1.0}}, "gap_eV": {"r²SCAN": 2.626, "HSE06": 3.579, "dielectric-dependent hybrid": 3.922, "that hybrid with spin–orbit coupling": 3.775}, "structure_before_relaxing_A": {"symbols": ["O", "O", "O", "O", "O", "O", "O", "O", "O", "O", "O", "O", "Ta", "Ta", "Ta", "Ta", "K", "K", "K", "K"], "cell": [[5.643, 0.0, 0.0], [0.0, 5.643, 0.0], [0.0, 0.0, 7.98]], "positions": [[1.269675, 1.551825, -0.19951], [4.091175, 1.269675, 0.19951], [1.551825, 4.373325, -0.19951], [4.373325, 4.091175, 0.19951], [0.282136, 0.0, 1.995], [2.539364, 2.8215, 1.995], [1.269675, 1.551825, 4.18951], [4.091175, 1.269675, 3.79049], [1.551825, 4.373325, 4.18951], [4.373325, 4.091175, 3.79049], [-0.282136, 0.0, 5.985], [3.103636, 2.8215, 5.985], [0.0, 0.0, 0.0], [2.8215, 2.8215, 0.0], [0.0, 0.0, 3.99], [2.8215, 2.8215, 3.99], [2.8215, 0.0, 1.995], [0.0, 2.8215, 1.995], [2.8215, 0.0, 5.985], [0.0, 2.8215, 5.985]]}, "structure_after_relaxing_A": {"symbols": ["O", "O", "O", "O", "O", "O", "O", "O", "O", "O", "O", "O", "Ta", "Ta", "Ta", "Ta", "K", "K", "K", "K"], "cell": [[5.643, 0.0, 0.0], [0.0, 5.643, 0.0], [0.0, 0.0, 7.979833]], "positions": [[1.410542, 1.410984, 7.979311], [4.232042, 1.410516, 0.000522], [1.410958, 4.232484, 7.979311], [4.232458, 4.232016, 0.000522], [0.000791, -5.2e-05, 1.994958], [2.820709, 2.821448, 1.994958], [1.410542, 1.410984, 3.990439], [4.232042, 1.410516, 3.989395], [1.410958, 4.232484, 3.990439], [4.232458, 4.232016, 3.989395], [5.642209, 5.2e-05, 5.984875], [2.822291, 2.821552, 5.984875], [0.0, -0.0, 0.0], [2.8215, 2.8215, 0.0], [0.0, -0.0, 3.989917], [2.8215, 2.8215, 3.989917], [2.821659, -0.000217, 1.994958], [-0.000159, 2.821283, 1.994958], [2.821341, 0.000217, 5.984875], [0.000159, 2.821717, 5.984875]]}}, {"material": "YSc₀.₅Lu₀.₅O₃", "is_an_ordered_model_of_an_alloy": true, "strains_along_the_cell_vectors_in_the_plane_percent": [-0.37, -0.37], "principal_strains_in_the_plane_percent": [-0.37, -0.37], "strain_along_the_growth_percent": 1.01, "mean_bonds_A": {"Sc–O": 2.111, "Lu–O": 2.196}, "warning": "The spin–orbit shift of a valence edge with Lu 4f in it is r²SCAN's, and is too large. In LaLuO₃ the DFT code gives 0.21 eV in r²SCAN, and 0.04 eV in the hybrid itself.", "mean_B_O_B_angles_degrees": {"in the plane": 138.9, "across the plane": 133.7}, "electronic_permittivity_r2scan": 4.24, "share_of_exact_exchange": 0.236, "orbitals_of_the_edges_r2scan": {"valence": {"O 2p": 0.803, "Lu 4f": 0.187}, "conduction": {"O 2p": 0.089, "Sc 3d": 0.481, "Lu 5d": 0.117, "Y 5s": 0.009, "Y 4d": 0.298}}, "gap_eV": {"r²SCAN": 5.042, "HSE06": 6.288, "dielectric-dependent hybrid": 6.887, "that hybrid with spin–orbit coupling": 6.729}, "structure_before_relaxing_A": {"symbols": ["O", "O", "O", "O", "O", "O", "O", "O", "O", "O", "O", "O", "Sc", "Lu", "Lu", "Sc", "Y", "Y", "Y", "Y"], "cell": [[5.643, 0.0, 0.0], [0.0, 5.643, 0.0], [0.0, 0.0, 8.027872]], "positions": [[1.269675, 1.551825, -0.200699], [4.091175, 1.269675, 0.200699], [1.551825, 4.373325, -0.200699], [4.373325, 4.091175, 0.200699], [0.282146, 0.0, 2.006968], [2.539354, 2.8215, 2.006968], [1.269675, 1.551825, 4.214635], [4.091175, 1.269675, 3.813236], [1.551825, 4.373325, 4.214635], [4.373325, 4.091175, 3.813236], [-0.282146, 0.0, 6.020904], [3.103646, 2.8215, 6.020904], [0.0, 0.0, 0.0], [2.8215, 2.8215, 0.0], [0.0, 0.0, 4.013936], [2.8215, 2.8215, 4.013936], [2.8215, 0.0, 2.006968], [0.0, 2.8215, 2.006968], [2.8215, 0.0, 6.020904], [0.0, 2.8215, 6.020904]]}, "structure_after_relaxing_A": {"symbols": ["O", "O", "O", "O", "O", "O", "O", "O", "O", "O", "O", "O", "Sc", "Lu", "Lu", "Sc", "Y", "Y", "Y", "Y"], "cell": [[5.643, 0.0, 0.0], [0.0, 5.643, 0.0], [0.099154, 0.0, 8.091099]], "positions": [[1.136588, 1.715529, 7.515447], [3.964388, 1.067544, 0.609911], [1.777766, 4.575456, 7.481187], [4.605566, 3.927471, 0.575651], [0.80593, 0.367443, 1.978664], [2.065147, 3.188943, 2.066885], [1.192465, 1.753956, 4.65546], [3.908511, 1.105971, 3.469898], [1.833643, 4.537029, 4.6212], [4.549689, 3.889044, 3.435638], [4.936224, -0.367443, 6.112434], [3.677007, 2.454057, 6.024213], [0.0, 0.0, -0.0], [2.8215, 2.8215, 0.0], [0.049577, 0.0, 4.045549], [2.871077, 2.8215, 4.045549], [2.951089, -0.308514, 2.048229], [-0.080012, 2.512986, 1.997321], [2.791065, 0.308514, 6.04287], [0.179166, 3.130014, 6.093778]]}}], "superlattice": {"thicknesses_A": {"KTaO₃": 21.9, "YSc₀.₅Lu₀.₅O₃": 26.3}, "atoms_held": [1, 3, 6, 8, 11, 14, 17, 20, 23, 26, 29, 31, 34, 36, 39, 42, 45, 48, 51, 53, 56, 59, 63, 66, 70, 73, 76, 79, 82, 85, 89, 92, 95, 98, 102, 105, 108, 111, 115, 118], "structure_before_relaxing_A": {"symbols": ["O", "O", "O", "O", "O", "O", "O", "O", "O", "O", "O", "O", "O", "O", "O", "O", "O", "O", "O", "O", "O", "O", "O", "O", "O", "O", "O", "O", "O", "O", "O", "O", "O", "Ta", "Ta", "Ta", "Ta", "Ta", "Ta", "Ta", "Ta", "Ta", "Ta", "Ta", "K", "K", "K", "K", "K", "K", "K", "K", "K", "K", "K", "O", "O", "O", "O", "O", "O", "O", "O", "O", "O", "O", "O", "O", "O", "O", "O", "O", "O", "O", "O", "O", "O", "O", "O", "O", "O", "O", "O", "O", "O", "O", "O", "O", "O", "O", "O", "O", "O", "O", "Sc", "Sc", "Sc", "Lu", "Lu", "Lu", "Lu", "Lu", "Lu", "Lu", "Sc", "Sc", "Sc", "Y", "Y", "Y", "Y", "Y", "Y", "Y", "Y", "Y", "Y", "Y", "Y", "Y"], "cell": [[5.643, 0.0, 0.0], [0.0, 5.643, 0.0], [0.32225, 0.0, 48.240612]], "positions": [[1.732792, 1.410984, 48.24009], [1.410542, 1.410984, 7.979311], [1.410542, 1.410984, 15.959144], [4.232042, 1.410516, 7.980355], [4.232042, 1.410516, 15.960188], [1.733208, 4.232484, 48.24009], [1.410958, 4.232484, 7.979311], [1.410958, 4.232484, 15.959144], [4.232458, 4.232016, 7.980355], [4.232458, 4.232016, 15.960188], [5.643791, 5.642948, 1.994958], [5.643791, 5.642948, 9.974791], [5.643791, 5.642948, 17.954624], [2.820709, 2.821448, 1.994958], [2.820709, 2.821448, 9.974791], [2.820709, 2.821448, 17.954624], [1.410542, 1.410984, 3.990439], [1.410542, 1.410984, 11.970272], [1.410542, 1.410984, 19.950105], [4.232042, 1.410516, 3.989395], [4.232042, 1.410516, 11.969228], [4.232042, 1.410516, 19.949061], [1.410958, 4.232484, 3.990439], [1.410958, 4.232484, 11.970272], [1.410958, 4.232484, 19.950105], [4.232458, 4.232016, 3.989395], [4.232458, 4.232016, 11.969228], [4.232458, 4.232016, 19.949061], [5.642209, 5.2e-05, 5.984875], [5.642209, 5.2e-05, 13.964708], [2.822291, 2.821552, 5.984875], [2.822291, 2.821552, 13.964708], [2.822291, 2.821552, 21.944541], [-0.0, -0.0, -0.0], [5.643, -0.0, 7.979833], [5.643, -0.0, 15.959666], [2.8215, 2.8215, 7.979833], [2.8215, 2.8215, 15.959666], [5.643, -0.0, 3.989917], [5.643, -0.0, 11.96975], [5.643, -0.0, 19.949583], [2.8215, 2.8215, 3.989917], [2.8215, 2.8215, 11.96975], [2.8215, 2.8215, 19.949583], [2.821659, 5.642783, 1.994958], [2.821659, 5.642783, 9.974791], [2.821659, 5.642783, 17.954624], [5.642841, 2.821283, 1.994958], [5.642841, 2.821283, 9.974791], [5.642841, 2.821283, 17.954624], [2.821341, 0.000217, 5.984875], [2.821341, 0.000217, 13.964708], [5.643159, 2.821717, 5.984875], [5.643159, 2.821717, 13.964708], [5.643159, 2.821717, 21.944541], [1.062222, 1.715529, 23.391664], [1.161376, 1.715529, 31.482763], [1.26053, 1.715529, 39.573862], [3.989176, 1.067544, 24.577227], [4.08833, 1.067544, 32.668326], [4.187484, 1.067544, 40.759425], [3.964388, 1.067544, 0.609911], [1.7034, 4.575456, 23.357404], [1.802555, 4.575456, 31.448503], [1.901709, 4.575456, 39.539602], [4.630354, 3.927471, 24.542967], [4.729508, 3.927471, 32.634066], [4.828662, 3.927471, 40.725165], [4.605566, 3.927471, 0.575651], [0.830718, 0.367443, 25.94598], [0.929872, 0.367443, 34.037079], [1.029027, 0.367443, 42.128178], [2.089935, 3.188943, 26.034201], [2.18909, 3.188943, 34.1253], [2.288244, 3.188943, 42.216399], [1.217254, 1.753956, 28.622776], [1.316408, 1.753956, 36.713875], [1.415562, 1.753956, 44.804974], [3.9333, 1.105971, 27.437214], [4.032454, 1.105971, 35.528313], [4.131607, 1.105971, 43.619412], [1.858431, 4.537029, 28.588516], [1.957585, 4.537029, 36.679615], [2.05674, 4.537029, 44.770714], [4.574478, 3.889044, 27.402954], [4.673632, 3.889044, 35.494053], [4.772786, 3.889044, 43.585152], [4.861859, 5.275557, 21.988651], [4.961013, 5.275557, 30.07975], [5.060167, 5.275557, 38.170849], [5.159321, 5.275557, 46.261948], [3.701796, 2.454057, 29.991529], [3.80095, 2.454057, 38.082628], [3.900104, 2.454057, 46.173727], [5.667788, -0.0, 23.967316], [5.766943, -0.0, 32.058415], [5.866096, -0.0, 40.149514], [2.846288, 2.8215, 23.967316], [2.945442, 2.8215, 32.058415], [3.044596, 2.8215, 40.149514], [2.8215, 2.8215, 0.0], [5.717366, -0.0, 28.012865], [5.816519, -0.0, 36.103964], [5.915674, -0.0, 44.195063], [2.895865, 2.8215, 28.012865], [2.995019, 2.8215, 36.103964], [3.094173, 2.8215, 44.195063], [2.975877, 5.334486, 26.015545], [3.075031, 5.334486, 34.106644], [3.174185, 5.334486, 42.197743], [5.587776, 2.512986, 25.964637], [5.68693, 2.512986, 34.055736], [5.786084, 2.512986, 42.146835], [2.7167, 0.308514, 21.919087], [2.815854, 0.308514, 30.010186], [2.915008, 0.308514, 38.101285], [3.014162, 0.308514, 46.192384], [0.203954, 3.130014, 30.061094], [0.303108, 3.130014, 38.152193], [0.402262, 3.130014, 46.243292]]}, "structure_after_relaxing_A": {"symbols": ["O", "O", "O", "O", "O", "O", "O", "O", "O", "O", "O", "O", "O", "O", "O", "O", "O", "O", "O", "O", "O", "O", "O", "O", "O", "O", "O", "O", "O", "O", "O", "O", "O", "Ta", "Ta", "Ta", "Ta", "Ta", "Ta", "Ta", "Ta", "Ta", "Ta", "Ta", "K", "K", "K", "K", "K", "K", "K", "K", "K", "K", "K", "O", "O", "O", "O", "O", "O", "O", "O", "O", "O", "O", "O", "O", "O", "O", "O", "O", "O", "O", "O", "O", "O", "O", "O", "O", "O", "O", "O", "O", "O", "O", "O", "O", "O", "O", "O", "O", "O", "O", "Sc", "Sc", "Sc", "Lu", "Lu", "Lu", "Lu", "Lu", "Lu", "Lu", "Sc", "Sc", "Sc", "Y", "Y", "Y", "Y", "Y", "Y", "Y", "Y", "Y", "Y", "Y", "Y", "Y"], "cell": [[5.643, 0.0, 0.0], [0.0, 5.643, 0.0], [0.32225, 0.0, 48.240612]], "positions": [[1.362914, 1.532523, 47.663156], [1.410542, 1.410984, 7.979311], [1.403862, 1.414731, 15.927484], [4.232042, 1.410516, 7.980355], [4.225784, 1.418467, 15.992465], [1.87091, 4.526618, 47.606003], [1.410958, 4.232484, 7.979311], [1.40307, 4.234068, 15.919448], [4.232458, 4.232016, 7.980355], [4.221279, 4.237094, 15.984828], [5.743678, 5.650062, 1.915873], [5.643791, 5.642948, 9.974791], [5.741733, 5.629767, 17.951064], [2.715968, 2.820999, 2.088813], [2.820709, 2.821448, 9.974791], [2.690642, 2.83861, 17.949708], [1.397577, 1.380843, 4.04244], [1.410542, 1.410984, 11.970272], [1.397831, 1.423747, 20.152429], [4.228998, 1.386484, 3.978402], [4.232042, 1.410516, 11.969228], [4.17119, 1.357551, 19.731227], [1.383968, 4.220787, 4.039991], [1.410958, 4.232484, 11.970272], [1.569896, 4.398956, 20.232531], [4.230083, 4.228055, 3.97722], [4.232458, 4.232016, 11.969228], [4.32087, 4.172205, 19.775309], [5.621568, -0.007773, 5.983467], [5.642209, 5.2e-05, 13.964708], [2.826626, 2.817907, 6.011219], [2.822291, 2.821552, 13.964708], [3.186097, 2.619781, 21.788161], [-0.130311, -0.028238, -0.038823], [5.643, 0.0, 7.979833], [5.650784, 0.000546, 15.965306], [2.8215, 2.8215, 7.979833], [2.813114, 2.825473, 15.948112], [5.670557, -0.034502, 4.019126], [5.643, 0.0, 11.96975], [5.572205, 0.103693, 19.976801], [2.840627, 2.785761, 3.98388], [2.8215, 2.8215, 11.96975], [2.85586, 2.949591, 19.940252], [2.798045, 5.598712, 2.092827], [2.821659, 5.642783, 9.974791], [2.801702, 5.668263, 17.905356], [5.655055, 2.758787, 2.093362], [5.642841, 2.821283, 9.974791], [5.641848, 2.828067, 17.90488], [2.828427, -0.012184, 6.00039], [2.821341, 0.000217, 13.964708], [5.645604, 2.809184, 6.000901], [5.643159, 2.821717, 13.964708], [5.693598, 3.001969, 21.98202], [1.382519, 1.503543, 23.400702], [1.161376, 1.715529, 31.482763], [1.260286, 1.719909, 39.564384], [4.187699, 1.142749, 24.504018], [4.08833, 1.067544, 32.668326], [4.199484, 1.084254, 40.744328], [3.873913, 0.917335, 0.004689], [1.967905, 4.662014, 23.49183], [1.802555, 4.575456, 31.448503], [1.892837, 4.571952, 39.522573], [4.680714, 3.990609, 24.590898], [4.729508, 3.927471, 32.634066], [4.809753, 3.951639, 40.731119], [4.714199, 3.849114, 0.032843], [0.905542, 0.372599, 25.971816], [0.929872, 0.367443, 34.037079], [1.064246, 0.384561, 42.084612], [2.113749, 3.204494, 26.037405], [2.18909, 3.188943, 34.1253], [2.276505, 3.201418, 42.190259], [1.247744, 1.747082, 28.628415], [1.316408, 1.753956, 36.713875], [1.425955, 1.754457, 44.797648], [3.991756, 1.144669, 27.360225], [4.032454, 1.105971, 35.528313], [4.174004, 1.125081, 43.578173], [1.842658, 4.507617, 28.639947], [1.957585, 4.537029, 36.679615], [2.115327, 4.574198, 44.712717], [4.583796, 3.911628, 27.414146], [4.673632, 3.889044, 35.494053], [4.801517, 3.885928, 43.5848], [5.104405, 5.647739, 21.852829], [4.962424, 5.282337, 30.080546], [5.060167, 5.275557, 38.170849], [5.262464, 5.342897, 46.176279], [3.715406, 2.447892, 29.988373], [3.80095, 2.454057, 38.082628], [3.825559, 2.507486, 46.087362], [5.849435, -0.021817, 24.020486], [5.766943, 0.0, 32.058415], [5.870687, 0.0057, 40.129144], [2.882439, 2.828742, 24.023152], [2.945442, 2.8215, 32.058415], [3.039254, 2.827137, 40.137057], [2.830511, 2.857956, -0.053147], [5.74796, 0.004786, 28.012511], [5.816519, 0.0, 36.103964], [5.970524, -0.00237, 44.118654], [2.911654, 2.835535, 28.010142], [2.995019, 2.8215, 36.103964], [3.076125, 2.830565, 44.145769], [3.072574, 5.357829, 25.907223], [3.075031, 5.334486, 34.106644], [3.202529, 5.337799, 42.183146], [5.595806, 2.519047, 25.995315], [5.68693, 2.512986, 34.055736], [5.772822, 2.51221, 42.119936], [2.73442, 0.349161, 21.990869], [2.817381, 0.306361, 30.020642], [2.915008, 0.308514, 38.101285], [3.032904, 0.340467, 46.177408], [0.220156, 3.137587, 30.052451], [0.303108, 3.130014, 38.152193], [0.327083, 3.110294, 46.206231]]}}, "run_times": ["r²SCAN relaxation of a strained layer in the DFT code, 4 runs (20 atoms): 20 to 51 s each on 16 vCPUs (AMD EPYC, Intel Xeon).", "r²SCAN bands and permittivity of a strained layer in the DFT code, 2 runs (20 atoms): 50 to 78 s each on 16 vCPUs (AMD EPYC).", "r²SCAN, HSE06, dielectric-dependent hybrid and spin–orbit levels of a strained layer in the DFT code, 2 runs (20 atoms): 105 to 132 s each on 16 vCPUs (AMD EPYC).", "r²SCAN relaxation of the superlattice (120 atoms): 393 s on 16 vCPUs (Intel Xeon)."]}